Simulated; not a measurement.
{"formula": "K3PO4", "space_group": "Pnma", "property": "effective masses", "method": {"name": "r²SCAN without spin–orbit coupling or phonons, as the bare bands' conductivity masses, averaged over each edge's carriers at 300 K", "program": "The DFT code and BoltzTraP2 26.3.1", "known_error": "We have no test on bands as narrow as its holes', whose masses depend strongly on the functional, and whose real carriers often hop as small polarons, while in our tests the electrons' masses of 12 semiconductors were 8% off HSE06's."}, "notes": ["A carrier's mass is the harmonic mean over directions.", "The distance to the next band is the least at one k-point, among the states within 0.1 eV of the edge.", "A density-of-states mass gives the effective density of states at 300 K, and can lie under the conductivity mass where a band isn't parabolic.", "The remaining notes are on the crystal's structure and ground state.", "The gap in r²SCAN is typically 20 to 30% too narrow, by our tests."], "values": {"electron_mass_mₑ": 0.57, "electron_masses_by_direction_mₑ": {"along c": 0.54, "along a": 0.58, "along b": 0.59}, "electron_density_of_states_mass_mₑ": 0.56, "effective_density_of_conduction_states_at_300_K_per_cm3": 1.1e+19, "conduction_bottom_at": "Γ", "distance_to_the_next_conduction_band_eV": 0.8, "hole_mass_mₑ": 13, "hole_masses_by_direction_mₑ": {"along b": 6.5, "along a": 22, "along c": 28}, "hole_density_of_states_mass_mₑ": 11, "effective_density_of_valence_states_at_300_K_per_cm3": 9.7e+20, "valence_top_at": "Γ", "distance_to_the_next_valence_band_eV": 0.0}, "structure": {"cell": {"a": 11.17, "b": 8.066, "c": 5.95}, "sites": [["K", "4c", 0.0686, 0.25, 0.1349], ["K", "8d", 0.1438, 0.0079, 0.6955], ["P", "4c", 0.385, 0.25, 0.7837], ["O", "4c", 0.2675, 0.25, 0.9227], ["O", "4c", 0.4922, 0.25, 0.9506], ["O", "8d", 0.1096, 0.5922, 0.1359]], "relaxed_in": "r²SCAN", "starting_structure": "a calculated one from the Materials Project"}, "ground_state": {"method": "r²SCAN", "program": "dft", "energy_above_hull_meV_per_atom": 0, "magnetic_order": "none"}, "run_times": {"this_property": ["r²SCAN single point with band energies, 5 runs (32 atoms, 16 k-points): from 11 s (bands at 26 k-points) to 72 s (bands at 320 k-points) on 16 vCPUs (AMD EPYC), summing to 3.4 min.", "r²SCAN single point with band energies (32 atoms, 16 k-points, bands at 9 k-points): 23 s on 4 vCPUs (AMD EPYC).", "BoltzTraP2, band interpolation and Boltzmann transport (32 atoms, 14 bands, 269 irreducible k-points): 8 s on 4 vCPUs (Intel Xeon).", "Together these used 56 vCPU-minutes."]}}